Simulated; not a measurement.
{"material": "amorphous Al₀.₅Hf₀.₅O₁.₅N₀.₁₇ on 4H-SiC", "family": "amorphous insulators on GaN and silicon carbide", "design": {"channel": "4H-SiC", "host": "Al", "guest": "Hf", "share": 0.5, "nitrogen": 0.1}, "what": "one periodic stack of amorphous Al₀.₅Hf₀.₅O₁.₅N₀.₁₇ and 4H-SiC(0001), with two interfaces", "formula": "Al20Hf20C120H24N8O70Si120", "method": "Quenched from the melt with the learned potential PET-MAD, and partly relaxed in r²SCAN with the channel's inner planes held. The barriers use this stack's line-up, HSE06 edges for the channel, and dielectric-dependent PBE0 edges for the vibrating glass. The channel is two mirrored halves, whose backs are capped with hydrogen and face each other across a gap.", "check_against_measurements": {"summary": "Barriers for holes were compared with 18 photoemission values from three groups, mostly of simple oxides on GaN. A change of insulator within one group's values was 0.63 eV off, against 1.03 eV for predicting no change, but among the metal oxides alone it was hardly better than predicting no change. Barriers for electrons failed the same check (1.6 eV off, no better than no change), and oxynitrides, the interface's own dipole and the other properties are unchecked.", "properties": {"barrier for holes": {"bar": "missed, with an error in a change of 0.63 eV, where 0.5 was allowed and predicting no change gives 1.03", "least_change_taken_as_resolved": "0.65 eV"}}, "failed": {"barrier for electrons": "an error in a change of 1.63 eV, against a bar of 0.50 and 1.60 for predicting no change"}}, "known_limit": "Against 12 measured cases on GaN and SiC, ten of this method's conduction edges were within about 0.8 eV, as often high as low. MgO's was about 3 eV too low, and that of an oxide of Al and Ti 1.5 eV too high. So a change in the barrier for electrons between insulators was no better than predicting none.", "caveats": ["By our own rule, a cell is partly crystallised if its cations' strongest Bragg peak is over half a perfect crystal's. Glassy ones have 0.15 to 0.4 of it, and some lie between.", "The hybrid's gaps of these glasses can miss those of real films by about 2 eV either way. Silica's is 9.9 eV against a measured 8.9 (Afanas'ev and Stesmans, 2000), and MgO's barriers on GaN are 2.3 eV for holes and 0.1 for electrons, against a measured 1.2 and 2.8 (Supardan and colleagues, 2019)."], "against_photoemission": "This very pair wasn't compared. In the check's Al₂Hf₂O₇ on 4H-SiC, the insulator's conduction edge over the channel's valence edge is 0.24 eV below one group's measured value, and the barrier for holes is 1.01 eV above one group's measured value. Nitrogen moves the valence edge, and this design may miss by another amount.", "quench_ps": 13.8, "partly_crystallised": false, "strongest_bragg_peak_of_the_cations": 0.21, "barriers_ev": {"electrons": 0.583, "holes": 2.027}, "r2scan_gap_at_one_k_point_ev": 2.603, "largest_force_left_ev_angstrom": 0.054, "structure_from_learned_potential": {"lattice_angstrom": [[9.228, 5.328, 0.0], [-9.228, 5.328, 0.0], [0.0, 0.0, 45.461]], "sites_fractional": [["Si", 0.9931, 0.5004, 0.6035], ["Si", 0.1624, 0.8313, 0.6032], ["Si", 0.9967, 0.003, 0.604], ["Si", 0.1618, 0.336, 0.6031], ["Si", 0.33, 0.6661, 0.604], ["Si", 0.3266, 0.1641, 0.6021], ["Si", 0.4961, 0.498, 0.6025], ["Si", 0.6627, 0.8384, 0.6036], ["Si", 0.4944, 0.999, 0.6018], ["Si", 0.6647, 0.3349, 0.6003], ["Si", 0.828, 0.6738, 0.6052], ["Si", 0.8293, 0.17, 0.6019], ["C", 0.162, 0.6645, 0.5895], ["C", 0.3278, 0.9981, 0.5889], ["C", 0.1623, 0.1682, 0.5893], ["C", 0.3313, 0.5003, 0.5893], ["C", 0.496, 0.8332, 0.5888], ["C", 0.4964, 0.3328, 0.5885], ["C", 0.6609, 0.6686, 0.5902], ["C", 0.8307, 0.0026, 0.5892], ["C", 0.6623, 0.1666, 0.5881], ["C", 0.83, 0.5051, 0.5893], ["C", 0.9976, 0.836, 0.5899], ["C", 0.9956, 0.3358, 0.589], ["Si", 0.1657, 0.666, 0.5478], ["Si", 0.3319, 0.9992, 0.5474], ["Si", 0.1656, 0.1666, 0.5477], ["Si", 0.3332, 0.5003, 0.5477], ["Si", 0.4993, 0.8329, 0.5475], ["Si", 0.4993, 0.3334, 0.547], ["Si", 0.6656, 0.6671, 0.548], ["Si", 0.8331, 0.0004, 0.5476], ["Si", 0.6659, 0.1663, 0.5469], ["Si", 0.8333, 0.5017, 0.5476], ["Si", 0.9997, 0.8338, 0.5481], ["Si", 0.9994, 0.334, 0.5475], ["C", 0.1667, 0.5, 0.5337], ["C", 0.3333, 0.8333, 0.5337], ["C", 0.1667, 1.0, 0.5337], ["C", 0.3333, 0.3333, 0.5337], ["C", 0.5, 0.6667, 0.5337], ["C", 0.5, 0.1667, 0.5337], ["C", 0.6667, 0.5, 0.5337], ["C", 0.8333, 0.8333, 0.5337], ["C", 0.6667, 1.0, 0.5337], ["C", 0.8333, 0.3333, 0.5337], ["C", 0.0, 0.6667, 0.5337], ["C", 0.0, 0.1667, 0.5337], ["Si", 0.1667, 0.5, 0.492], ["Si", 0.3333, 0.8333, 0.492], ["Si", 0.1667, 1.0, 0.492], ["Si", 0.3333, 0.3333, 0.492], ["Si", 0.5, 0.6667, 0.492], ["Si", 0.5, 0.1667, 0.492], ["Si", 0.6667, 0.5, 0.492], ["Si", 0.8333, 0.8333, 0.492], ["Si", 0.6667, 1.0, 0.492], ["Si", 0.8333, 0.3333, 0.492], ["Si", 0.0, 0.6667, 0.492], ["Si", 0.0, 0.1667, 0.492], ["C", 0.1667, 0.6667, 0.4782], ["C", 0.3333, 0.0, 0.4782], ["C", 0.1667, 0.1667, 0.4782], ["C", 0.3333, 0.5, 0.4782], ["C", 0.5, 0.8333, 0.4782], ["C", 0.5, 0.3333, 0.4782], ["C", 0.6667, 0.6667, 0.4782], ["C", 0.8333, 0.0, 0.4782], ["C", 0.6667, 0.1667, 0.4782], ["C", 0.8333, 0.5, 0.4782], ["C", 0.0, 0.8333, 0.4782], ["C", 0.0, 0.3333, 0.4782], ["Si", 0.1667, 0.6667, 0.4366], ["Si", 0.3333, 0.0, 0.4366], ["Si", 0.1667, 0.1667, 0.4366], ["Si", 0.3333, 0.5, 0.4366], ["Si", 0.5, 0.8333, 0.4366], ["Si", 0.5, 0.3333, 0.4366], ["Si", 0.6667, 0.6667, 0.4366], ["Si", 0.8333, 0.0, 0.4366], ["Si", 0.6667, 0.1667, 0.4366], ["Si", 0.8333, 0.5, 0.4366], ["Si", 0.0, 0.8333, 0.4366], ["Si", 0.0, 0.3333, 0.4366], ["C", 1.0, 0.5, 0.4229], ["C", 0.1667, 0.8333, 0.4229], ["C", 0.0, 0.0, 0.4229], ["C", 0.1667, 0.3333, 0.4229], ["C", 0.3333, 0.6667, 0.4229], ["C", 0.3333, 0.1667, 0.4229], ["C", 0.5, 0.5, 0.4229], ["C", 0.6667, 0.8333, 0.4229], ["C", 0.5, 1.0, 0.4229], ["C", 0.6667, 0.3333, 0.4229], ["C", 0.8333, 0.6667, 0.4229], ["C", 0.8333, 0.1667, 0.4229], ["Si", 1.0, 0.5, 0.3813], ["Si", 0.1667, 0.8333, 0.3813], ["Si", 0.0, 0.0, 0.3813], ["Si", 0.1667, 0.3333, 0.3813], ["Si", 0.3333, 0.6667, 0.3813], ["Si", 0.3333, 0.1667, 0.3813], ["Si", 0.5, 0.5, 0.3813], ["Si", 0.6667, 0.8333, 0.3813], ["Si", 0.5, 1.0, 0.3813], ["Si", 0.6667, 0.3333, 0.3813], ["Si", 0.8333, 0.6667, 0.3813], ["Si", 0.8333, 0.1667, 0.3813], ["C", 0.1667, 0.6667, 0.3674], ["C", 0.3333, 0.0, 0.3674], ["C", 0.1667, 0.1667, 0.3674], ["C", 0.3333, 0.5, 0.3674], ["C", 0.5, 0.8333, 0.3674], ["C", 0.5, 0.3333, 0.3674], ["C", 0.6667, 0.6667, 0.3674], ["C", 0.8333, 0.0, 0.3674], ["C", 0.6667, 0.1667, 0.3674], ["C", 0.8333, 0.5, 0.3674], ["C", 0.0, 0.8333, 0.3674], ["C", 0.0, 0.3333, 0.3674], ["H", 0.1667, 0.6667, 0.3439], ["H", 0.3333, 0.0, 0.3439], ["H", 0.1667, 0.1667, 0.3439], ["H", 0.3333, 0.5, 0.3439], ["H", 0.5, 0.8333, 0.3439], ["H", 0.5, 0.3333, 0.3439], ["H", 0.6667, 0.6667, 0.3439], ["H", 0.8333, 0.0, 0.3439], ["H", 0.6667, 0.1667, 0.3439], ["H", 0.8333, 0.5, 0.3439], ["H", 0.0, 0.8333, 0.3439], ["H", 0.0, 0.3333, 0.3439], ["Si", 0.0017, 0.5048, 0.9992], ["Si", 0.1721, 0.8427, 0.9989], ["Si", 0.0022, 0.0014, 0.0011], ["Si", 0.1702, 0.3408, 0.9993], ["Si", 0.3377, 0.6746, 0.9979], ["Si", 0.3387, 0.1743, 0.0012], ["Si", 0.501, 0.5043, 0.9999], ["Si", 0.6668, 0.8398, 0.9998], ["Si", 0.5027, 0.004, 0.0025], ["Si", 0.6645, 0.3361, 0.9989], ["Si", 0.8371, 0.6716, 0.0003], ["Si", 0.8394, 0.1725, 0.0002], ["C", 0.1693, 0.6723, 0.012], ["C", 0.3363, 0.0064, 0.0149], ["C", 0.1693, 0.1718, 0.013], ["C", 0.3352, 0.5068, 0.013], ["C", 0.5015, 0.8364, 0.0145], ["C", 0.502, 0.3388, 0.0148], ["C", 0.6691, 0.6729, 0.0129], ["C", 0.835, 0.004, 0.0139], ["C", 0.6718, 0.172, 0.0133], ["C", 0.834, 0.5024, 0.013], ["C", 0.0037, 0.8363, 0.0141], ["C", 0.003, 0.3387, 0.0138], ["Si", 0.1672, 0.6676, 0.0545], ["Si", 0.3334, 0.0009, 0.0558], ["Si", 0.1673, 0.1679, 0.0551], ["Si", 0.3334, 0.5014, 0.0548], ["Si", 0.5, 0.8331, 0.0556], ["Si", 0.5004, 0.3342, 0.0556], ["Si", 0.6669, 0.6678, 0.055], ["Si", 0.8332, 0.0005, 0.0554], ["Si", 0.668, 0.1681, 0.0552], ["Si", 0.8333, 0.5002, 0.0549], ["Si", 0.0009, 0.8335, 0.0554], ["Si", 0.0005, 0.3343, 0.0553], ["C", 0.1667, 0.5, 0.0691], ["C", 0.3333, 0.8333, 0.0691], ["C", 0.1667, 1.0, 0.0691], ["C", 0.3333, 0.3333, 0.0691], ["C", 0.5, 0.6667, 0.0691], ["C", 0.5, 0.1667, 0.0691], ["C", 0.6667, 0.5, 0.0691], ["C", 0.8333, 0.8333, 0.0691], ["C", 0.6667, 1.0, 0.0691], ["C", 0.8333, 0.3333, 0.0691], ["C", 0.0, 0.6667, 0.0691], ["C", 0.0, 0.1667, 0.0691], ["Si", 0.1667, 0.5, 0.1108], ["Si", 0.3333, 0.8333, 0.1108], ["Si", 0.1667, 1.0, 0.1108], ["Si", 0.3333, 0.3333, 0.1108], ["Si", 0.5, 0.6667, 0.1108], ["Si", 0.5, 0.1667, 0.1108], ["Si", 0.6667, 0.5, 0.1108], ["Si", 0.8333, 0.8333, 0.1108], ["Si", 0.6667, 1.0, 0.1108], ["Si", 0.8333, 0.3333, 0.1108], ["Si", 0.0, 0.6667, 0.1108], ["Si", 0.0, 0.1667, 0.1108], ["C", 0.1667, 0.6667, 0.1246], ["C", 0.3333, 0.0, 0.1246], ["C", 0.1667, 0.1667, 0.1246], ["C", 0.3333, 0.5, 0.1246], ["C", 0.5, 0.8333, 0.1246], ["C", 0.5, 0.3333, 0.1246], ["C", 0.6667, 0.6667, 0.1246], ["C", 0.8333, 0.0, 0.1246], ["C", 0.6667, 0.1667, 0.1246], ["C", 0.8333, 0.5, 0.1246], ["C", 0.0, 0.8333, 0.1246], ["C", 0.0, 0.3333, 0.1246], ["Si", 0.1667, 0.6667, 0.1662], ["Si", 0.3333, 0.0, 0.1662], ["Si", 0.1667, 0.1667, 0.1662], ["Si", 0.3333, 0.5, 0.1662], ["Si", 0.5, 0.8333, 0.1662], ["Si", 0.5, 0.3333, 0.1662], ["Si", 0.6667, 0.6667, 0.1662], ["Si", 0.8333, 0.0, 0.1662], ["Si", 0.6667, 0.1667, 0.1662], ["Si", 0.8333, 0.5, 0.1662], ["Si", 0.0, 0.8333, 0.1662], ["Si", 0.0, 0.3333, 0.1662], ["C", 1.0, 0.5, 0.1799], ["C", 0.1667, 0.8333, 0.1799], ["C", 0.0, 0.0, 0.1799], ["C", 0.1667, 0.3333, 0.1799], ["C", 0.3333, 0.6667, 0.1799], ["C", 0.3333, 0.1667, 0.1799], ["C", 0.5, 0.5, 0.1799], ["C", 0.6667, 0.8333, 0.1799], ["C", 0.5, 1.0, 0.1799], ["C", 0.6667, 0.3333, 0.1799], ["C", 0.8333, 0.6667, 0.1799], ["C", 0.8333, 0.1667, 0.1799], ["Si", 1.0, 0.5, 0.2215], ["Si", 0.1667, 0.8333, 0.2215], ["Si", 0.0, 0.0, 0.2215], ["Si", 0.1667, 0.3333, 0.2215], ["Si", 0.3333, 0.6667, 0.2215], ["Si", 0.3333, 0.1667, 0.2215], ["Si", 0.5, 0.5, 0.2215], ["Si", 0.6667, 0.8333, 0.2215], ["Si", 0.5, 1.0, 0.2215], ["Si", 0.6667, 0.3333, 0.2215], ["Si", 0.8333, 0.6667, 0.2215], ["Si", 0.8333, 0.1667, 0.2215], ["C", 0.1667, 0.6667, 0.2354], ["C", 0.3333, 0.0, 0.2354], ["C", 0.1667, 0.1667, 0.2354], ["C", 0.3333, 0.5, 0.2354], ["C", 0.5, 0.8333, 0.2354], ["C", 0.5, 0.3333, 0.2354], ["C", 0.6667, 0.6667, 0.2354], ["C", 0.8333, 0.0, 0.2354], ["C", 0.6667, 0.1667, 0.2354], ["C", 0.8333, 0.5, 0.2354], ["C", 0.0, 0.8333, 0.2354], ["C", 0.0, 0.3333, 0.2354], ["H", 0.1667, 0.6667, 0.259], ["H", 0.3333, 0.0, 0.259], ["H", 0.1667, 0.1667, 0.259], ["H", 0.3333, 0.5, 0.259], ["H", 0.5, 0.8333, 0.259], ["H", 0.5, 0.3333, 0.259], ["H", 0.6667, 0.6667, 0.259], ["H", 0.8333, 0.0, 0.259], ["H", 0.6667, 0.1667, 0.259], ["H", 0.8333, 0.5, 0.259], ["H", 0.0, 0.8333, 0.259], ["H", 0.0, 0.3333, 0.259], ["O", 0.0936, 0.8391, 0.8356], ["Al", 0.3484, 0.2493, 0.7139], ["Hf", 0.0451, 0.1824, 0.669], ["Al", 0.7669, 0.8152, 0.8718], ["N", 0.0727, 0.7906, 0.7455], ["O", 0.178, 0.7388, 0.6895], ["O", 0.9513, 0.567, 0.7892], ["O", 0.2753, 0.8405, 0.7973], ["O", 0.6589, 0.3291, 0.6374], ["O", 0.1626, 0.3483, 0.9633], ["Hf", 0.3333, 0.5011, 0.664], ["Hf", 0.4926, 0.8541, 0.9338], ["Hf", 0.7686, 0.0659, 0.8216], ["O", 0.3558, 0.1788, 0.964], ["O", 0.9535, 0.8348, 0.6895], ["O", 0.99, 0.9905, 0.9655], ["O", 0.9473, 0.9339, 0.8609], ["O", 0.3201, 0.5751, 0.7052], ["O", 0.6737, 0.8634, 0.6397], ["Al", 0.9001, 0.6659, 0.7646], ["O", 0.1796, 0.072, 0.7855], ["O", 0.8215, 0.2115, 0.8577], ["O", 0.2215, 0.0538, 0.8716], ["O", 0.4539, 0.7555, 0.896], ["O", 0.8467, 0.6775, 0.9644], ["Al", 0.4901, 0.8253, 0.8606], ["O", 0.8218, 0.4691, 0.6873], ["O", 0.4961, 0.2825, 0.6898], ["O", 0.4963, 0.9956, 0.859], ["O", 0.0215, 0.1527, 0.9145], ["O", 0.8163, 0.1812, 0.6383], ["Al", 0.0426, 0.111, 0.7672], ["O", 0.4928, 0.9909, 0.6378], ["O", 0.4966, 0.4921, 0.9645], ["O", 0.6779, 0.8897, 0.8529], ["Hf", 0.5821, 0.5474, 0.767], ["O", 0.1129, 0.4009, 0.8945], ["N", 0.4358, 0.0261, 0.9137], ["Al", 0.6579, 0.1011, 0.7638], ["O", 0.6412, 0.7271, 0.6932], ["O", 0.6946, 0.0175, 0.9147], ["O", 0.5005, 0.677, 0.7581], ["O", 0.2434, 0.0625, 0.7249], ["O", 0.0184, 0.5398, 0.8544], ["O", 0.1647, 0.2441, 0.8425], ["Hf", 0.8311, 0.6607, 0.9227], ["Al", 0.9591, 0.3843, 0.8742], ["Al", 0.3502, 0.0208, 0.9488], ["O", 0.9764, 0.2863, 0.698], ["O", 0.3473, 0.812, 0.7449], ["Al", 0.3241, 0.8151, 0.6609], ["O", 0.6704, 0.9908, 0.7341], ["O", 0.5431, 0.2506, 0.8713], ["O", 0.8129, 0.017, 0.6822], ["O", 0.7852, 0.2623, 0.7396], ["O", 0.4857, 0.8847, 0.6842], ["O", 0.8592, 0.1762, 0.9628], ["Al", 0.7998, 0.1379, 0.7105], ["O", 0.4507, 0.4683, 0.8022], ["Hf", 0.1052, 0.6576, 0.8195], ["N", 0.157, 0.3443, 0.6404], ["Hf", 0.1998, 0.2674, 0.8891], ["Hf", 0.2922, 0.976, 0.762], ["O", 0.9925, 0.0136, 0.64], ["Hf", 0.9906, 0.4008, 0.7735], ["O", 0.7099, 0.6312, 0.8692], ["N", 0.227, 0.2976, 0.6959], ["O", 0.3779, 0.3101, 0.9119], ["O", 0.6478, 0.4699, 0.918], ["O", 0.3759, 0.4553, 0.8673], ["O", 0.6415, 0.3292, 0.9637], ["Hf", 0.3019, 0.4678, 0.8262], ["Al", 0.0654, 0.8662, 0.8728], ["O", 0.1678, 0.818, 0.6396], ["Hf", 0.5466, 0.4376, 0.8798], ["Al", 0.8097, 0.3331, 0.6599], ["Hf", 0.0143, 0.3516, 0.9379], ["O", 0.4824, 0.3676, 0.7398], ["O", 0.9631, 0.0037, 0.7377], ["Al", 0.0483, 0.9192, 0.7219], ["O", 0.9631, 0.4911, 0.6401], ["N", 0.8301, 0.6969, 0.6421], ["Al", 0.7933, 0.8294, 0.6676], ["O", 0.793, 0.822, 0.9113], ["O", 0.3936, 0.697, 0.832], ["Hf", 0.8553, 0.9995, 0.9379], ["N", 0.3308, 0.6648, 0.6414], ["O", 0.5023, 0.1205, 0.757], ["N", 0.1635, 0.5081, 0.8018], ["O", 0.0146, 0.7485, 0.9012], ["Hf", 0.9725, 0.6736, 0.6674], ["O", 0.8158, 0.2276, 0.7925], ["O", 0.4914, 0.0002, 0.9666], ["Hf", 0.5242, 0.7816, 0.7164], ["Al", 0.149, 0.3956, 0.7191], ["Hf", 0.6707, 0.3478, 0.7192], ["Al", 0.5031, 0.3538, 0.9455], ["Hf", 0.0964, 0.0407, 0.8268], ["O", 0.8476, 0.3405, 0.9069], ["Al", 0.171, 0.703, 0.7274], ["O", 0.3578, 0.6983, 0.9621], ["O", 0.0891, 0.5169, 0.7363], ["O", 0.943, 0.0589, 0.8031], ["Hf", 0.6666, 0.1582, 0.8923], ["O", 0.7565, 0.5225, 0.7441], ["O", 0.6948, 0.182, 0.6848], ["Al", 0.4948, 0.3085, 0.6524], ["O", 0.6643, 0.8605, 0.9631], ["O", 0.1932, 0.8734, 0.9635], ["N", 0.5986, 0.9599, 0.7947], ["O", 0.0909, 0.2896, 0.7558], ["Al", 0.3928, 0.0657, 0.8773], ["O", 0.3375, 0.1696, 0.6378], ["O", 0.9995, 0.4937, 0.9628], ["Al", 0.6482, 0.0091, 0.6608], ["O", 0.4871, 0.4701, 0.6403], ["O", 0.7717, 0.6956, 0.7826], ["Hf", 0.4216, 0.7752, 0.7872]]}, "structure_after_r2scan": {"lattice_angstrom": [[9.228, 5.328, 0.0], [-9.228, 5.328, 0.0], [0.0, 0.0, 45.461]], "sites_fractional": [["Si", 0.9945, 0.4972, 0.6029], ["Si", 0.1648, 0.8289, 0.6032], ["Si", 0.9982, 0.9993, 0.6036], ["Si", 0.1623, 0.3317, 0.6035], ["Si", 0.3319, 0.6633, 0.6039], ["Si", 0.3285, 0.1617, 0.6023], ["Si", 0.4981, 0.4955, 0.6025], ["Si", 0.6649, 0.8354, 0.6034], ["Si", 0.4961, 0.9962, 0.6021], ["Si", 0.6661, 0.3319, 0.6002], ["Si", 0.8306, 0.6702, 0.6051], ["Si", 0.83, 0.1663, 0.6016], ["C", 0.1636, 0.6623, 0.5895], ["C", 0.3298, 0.9962, 0.5891], ["C", 0.1639, 0.1654, 0.5894], ["C", 0.3321, 0.4969, 0.5896], ["C", 0.4978, 0.8311, 0.5888], ["C", 0.498, 0.3305, 0.5885], ["C", 0.6629, 0.6661, 0.5903], ["C", 0.8323, 0.0, 0.5891], ["C", 0.663, 0.1639, 0.5881], ["C", 0.831, 0.5019, 0.5891], ["C", 0.9996, 0.8332, 0.5899], ["C", 0.997, 0.3326, 0.5891], ["Si", 0.1659, 0.6656, 0.5478], ["Si", 0.3323, 0.9988, 0.5475], ["Si", 0.1659, 0.1662, 0.5477], ["Si", 0.3332, 0.4996, 0.5477], ["Si", 0.4996, 0.8326, 0.5476], ["Si", 0.4995, 0.333, 0.5471], ["Si", 0.6659, 0.6666, 0.548], ["Si", 0.8333, 0.0, 0.5476], ["Si", 0.6658, 0.1657, 0.5469], ["Si", 0.8334, 0.5012, 0.5476], ["Si", 0.0001, 0.8333, 0.548], ["Si", 0.9997, 0.3333, 0.5475], ["C", 0.1667, 0.5, 0.5337], ["C", 0.3333, 0.8333, 0.5337], ["C", 0.1667, 1.0, 0.5337], ["C", 0.3333, 0.3333, 0.5337], ["C", 0.5, 0.6667, 0.5337], ["C", 0.5, 0.1667, 0.5337], ["C", 0.6667, 0.5, 0.5337], ["C", 0.8333, 0.8333, 0.5337], ["C", 0.6667, 1.0, 0.5337], ["C", 0.8333, 0.3333, 0.5337], ["C", 0.0, 0.6667, 0.5337], ["C", 0.0, 0.1667, 0.5337], ["Si", 0.1667, 0.5, 0.492], ["Si", 0.3333, 0.8333, 0.492], ["Si", 0.1667, 1.0, 0.492], ["Si", 0.3333, 0.3333, 0.492], ["Si", 0.5, 0.6667, 0.492], ["Si", 0.5, 0.1667, 0.492], ["Si", 0.6667, 0.5, 0.492], ["Si", 0.8333, 0.8333, 0.492], ["Si", 0.6667, 1.0, 0.492], ["Si", 0.8333, 0.3333, 0.492], ["Si", 0.0, 0.6667, 0.492], ["Si", 0.0, 0.1667, 0.492], ["C", 0.1667, 0.6667, 0.4782], ["C", 0.3333, 0.0, 0.4782], ["C", 0.1667, 0.1667, 0.4782], ["C", 0.3333, 0.5, 0.4782], ["C", 0.5, 0.8333, 0.4782], ["C", 0.5, 0.3333, 0.4782], ["C", 0.6667, 0.6667, 0.4782], ["C", 0.8333, 0.0, 0.4782], ["C", 0.6667, 0.1667, 0.4782], ["C", 0.8333, 0.5, 0.4782], ["C", 0.0, 0.8333, 0.4782], ["C", 0.0, 0.3333, 0.4782], ["Si", 0.1667, 0.6667, 0.4366], ["Si", 0.3333, 0.0, 0.4366], ["Si", 0.1667, 0.1667, 0.4366], ["Si", 0.3333, 0.5, 0.4366], ["Si", 0.5, 0.8333, 0.4366], ["Si", 0.5, 0.3333, 0.4366], ["Si", 0.6667, 0.6667, 0.4366], ["Si", 0.8333, 0.0, 0.4366], ["Si", 0.6667, 0.1667, 0.4366], ["Si", 0.8333, 0.5, 0.4366], ["Si", 0.0, 0.8333, 0.4366], ["Si", 0.0, 0.3333, 0.4366], ["C", 1.0, 0.5, 0.4229], ["C", 0.1667, 0.8333, 0.4229], ["C", 0.0, 0.0, 0.4229], ["C", 0.1667, 0.3333, 0.4229], ["C", 0.3333, 0.6667, 0.4229], ["C", 0.3333, 0.1667, 0.4229], ["C", 0.5, 0.5, 0.4229], ["C", 0.6667, 0.8333, 0.4229], ["C", 0.5, 1.0, 0.4229], ["C", 0.6667, 0.3333, 0.4229], ["C", 0.8333, 0.6667, 0.4229], ["C", 0.8333, 0.1667, 0.4229], ["Si", 1.0, 0.5, 0.3813], ["Si", 0.1667, 0.8333, 0.3813], ["Si", 0.0, 0.0, 0.3813], ["Si", 0.1667, 0.3333, 0.3813], ["Si", 0.3333, 0.6667, 0.3813], ["Si", 0.3333, 0.1667, 0.3813], ["Si", 0.5, 0.5, 0.3813], ["Si", 0.6667, 0.8333, 0.3813], ["Si", 0.5, 1.0, 0.3813], ["Si", 0.6667, 0.3333, 0.3813], ["Si", 0.8333, 0.6667, 0.3813], ["Si", 0.8333, 0.1667, 0.3813], ["C", 0.1667, 0.6667, 0.3674], ["C", 0.3333, 0.0, 0.3674], ["C", 0.1667, 0.1667, 0.3674], ["C", 0.3333, 0.5, 0.3674], ["C", 0.5, 0.8333, 0.3674], ["C", 0.5, 0.3333, 0.3674], ["C", 0.6667, 0.6667, 0.3674], ["C", 0.8333, 0.0, 0.3674], ["C", 0.6667, 0.1667, 0.3674], ["C", 0.8333, 0.5, 0.3674], ["C", 0.0, 0.8333, 0.3674], ["C", 0.0, 0.3333, 0.3674], ["H", 0.1667, 0.6667, 0.3439], ["H", 0.3333, 0.0, 0.3439], ["H", 0.1667, 0.1667, 0.3439], ["H", 0.3333, 0.5, 0.3439], ["H", 0.5, 0.8333, 0.3439], ["H", 0.5, 0.3333, 0.3439], ["H", 0.6667, 0.6667, 0.3439], ["H", 0.8333, 0.0, 0.3439], ["H", 0.6667, 0.1667, 0.3439], ["H", 0.8333, 0.5, 0.3439], ["H", 0.0, 0.8333, 0.3439], ["H", 0.0, 0.3333, 0.3439], ["Si", 0.0006, 0.5007, 0.9991], ["Si", 0.1711, 0.8385, 0.9989], ["Si", 0.002, 0.998, 0.0012], ["Si", 0.1701, 0.3368, 0.9993], ["Si", 0.3369, 0.6701, 0.9983], ["Si", 0.3382, 0.1693, 0.0013], ["Si", 0.5002, 0.4997, 0.9997], ["Si", 0.6662, 0.8353, 0.0], ["Si", 0.5025, 0.9998, 0.0026], ["Si", 0.6644, 0.332, 0.9993], ["Si", 0.8363, 0.668, 0.0004], ["Si", 0.8386, 0.1679, 0.0], ["C", 0.1682, 0.6685, 0.012], ["C", 0.336, 0.0024, 0.0149], ["C", 0.1692, 0.1685, 0.013], ["C", 0.335, 0.5029, 0.013], ["C", 0.5012, 0.8329, 0.0146], ["C", 0.5013, 0.335, 0.0148], ["C", 0.6681, 0.6686, 0.0128], ["C", 0.8348, 0.0005, 0.0138], ["C", 0.6715, 0.1682, 0.0133], ["C", 0.8337, 0.4993, 0.013], ["C", 0.0031, 0.8331, 0.0141], ["C", 0.0025, 0.3351, 0.0136], ["Si", 0.1668, 0.6669, 0.0545], ["Si", 0.3333, 0.0003, 0.0558], ["Si", 0.1674, 0.1674, 0.0551], ["Si", 0.3334, 0.5006, 0.0548], ["Si", 0.5, 0.8325, 0.0556], ["Si", 0.5001, 0.3335, 0.0556], ["Si", 0.6667, 0.667, 0.0549], ["Si", 0.833, 0.9999, 0.0554], ["Si", 0.668, 0.1673, 0.0552], ["Si", 0.8333, 0.4996, 0.0549], ["Si", 0.0008, 0.8329, 0.0554], ["Si", 0.0003, 0.3337, 0.0552], ["C", 0.1667, 0.5, 0.0691], ["C", 0.3333, 0.8333, 0.0691], ["C", 0.1667, 1.0, 0.0691], ["C", 0.3333, 0.3333, 0.0691], ["C", 0.5, 0.6667, 0.0691], ["C", 0.5, 0.1667, 0.0691], ["C", 0.6667, 0.5, 0.0691], ["C", 0.8333, 0.8333, 0.0691], ["C", 0.6667, 1.0, 0.0691], ["C", 0.8333, 0.3333, 0.0691], ["C", 0.0, 0.6667, 0.0691], ["C", 0.0, 0.1667, 0.0691], ["Si", 0.1667, 0.5, 0.1108], ["Si", 0.3333, 0.8333, 0.1108], ["Si", 0.1667, 1.0, 0.1108], ["Si", 0.3333, 0.3333, 0.1108], ["Si", 0.5, 0.6667, 0.1108], ["Si", 0.5, 0.1667, 0.1108], ["Si", 0.6667, 0.5, 0.1108], ["Si", 0.8333, 0.8333, 0.1108], ["Si", 0.6667, 1.0, 0.1108], ["Si", 0.8333, 0.3333, 0.1108], ["Si", 0.0, 0.6667, 0.1108], ["Si", 0.0, 0.1667, 0.1108], ["C", 0.1667, 0.6667, 0.1246], ["C", 0.3333, 0.0, 0.1246], ["C", 0.1667, 0.1667, 0.1246], ["C", 0.3333, 0.5, 0.1246], ["C", 0.5, 0.8333, 0.1246], ["C", 0.5, 0.3333, 0.1246], ["C", 0.6667, 0.6667, 0.1246], ["C", 0.8333, 0.0, 0.1246], ["C", 0.6667, 0.1667, 0.1246], ["C", 0.8333, 0.5, 0.1246], ["C", 0.0, 0.8333, 0.1246], ["C", 0.0, 0.3333, 0.1246], ["Si", 0.1667, 0.6667, 0.1662], ["Si", 0.3333, 0.0, 0.1662], ["Si", 0.1667, 0.1667, 0.1662], ["Si", 0.3333, 0.5, 0.1662], ["Si", 0.5, 0.8333, 0.1662], ["Si", 0.5, 0.3333, 0.1662], ["Si", 0.6667, 0.6667, 0.1662], ["Si", 0.8333, 0.0, 0.1662], ["Si", 0.6667, 0.1667, 0.1662], ["Si", 0.8333, 0.5, 0.1662], ["Si", 0.0, 0.8333, 0.1662], ["Si", 0.0, 0.3333, 0.1662], ["C", 1.0, 0.5, 0.1799], ["C", 0.1667, 0.8333, 0.1799], ["C", 0.0, 0.0, 0.1799], ["C", 0.1667, 0.3333, 0.1799], ["C", 0.3333, 0.6667, 0.1799], ["C", 0.3333, 0.1667, 0.1799], ["C", 0.5, 0.5, 0.1799], ["C", 0.6667, 0.8333, 0.1799], ["C", 0.5, 1.0, 0.1799], ["C", 0.6667, 0.3333, 0.1799], ["C", 0.8333, 0.6667, 0.1799], ["C", 0.8333, 0.1667, 0.1799], ["Si", 1.0, 0.5, 0.2215], ["Si", 0.1667, 0.8333, 0.2215], ["Si", 0.0, 0.0, 0.2215], ["Si", 0.1667, 0.3333, 0.2215], ["Si", 0.3333, 0.6667, 0.2215], ["Si", 0.3333, 0.1667, 0.2215], ["Si", 0.5, 0.5, 0.2215], ["Si", 0.6667, 0.8333, 0.2215], ["Si", 0.5, 1.0, 0.2215], ["Si", 0.6667, 0.3333, 0.2215], ["Si", 0.8333, 0.6667, 0.2215], ["Si", 0.8333, 0.1667, 0.2215], ["C", 0.1667, 0.6667, 0.2354], ["C", 0.3333, 0.0, 0.2354], ["C", 0.1667, 0.1667, 0.2354], ["C", 0.3333, 0.5, 0.2354], ["C", 0.5, 0.8333, 0.2354], ["C", 0.5, 0.3333, 0.2354], ["C", 0.6667, 0.6667, 0.2354], ["C", 0.8333, 0.0, 0.2354], ["C", 0.6667, 0.1667, 0.2354], ["C", 0.8333, 0.5, 0.2354], ["C", 0.0, 0.8333, 0.2354], ["C", 0.0, 0.3333, 0.2354], ["H", 0.1667, 0.6667, 0.259], ["H", 0.3333, 0.0, 0.259], ["H", 0.1667, 0.1667, 0.259], ["H", 0.3333, 0.5, 0.259], ["H", 0.5, 0.8333, 0.259], ["H", 0.5, 0.3333, 0.259], ["H", 0.6667, 0.6667, 0.259], ["H", 0.8333, 0.0, 0.259], ["H", 0.6667, 0.1667, 0.259], ["H", 0.8333, 0.5, 0.259], ["H", 0.0, 0.8333, 0.259], ["H", 0.0, 0.3333, 0.259], ["O", 0.1013, 0.8176, 0.8357], ["Al", 0.3602, 0.2358, 0.7143], ["Hf", 0.056, 0.1714, 0.6698], ["Al", 0.7715, 0.7952, 0.8721], ["N", 0.0835, 0.7734, 0.7452], ["O", 0.1883, 0.7311, 0.6895], ["O", 0.9585, 0.5451, 0.788], ["O", 0.2832, 0.8179, 0.7973], ["O", 0.6615, 0.3256, 0.6374], ["O", 0.1616, 0.3414, 0.9631], ["Hf", 0.3353, 0.4965, 0.6636], ["Hf", 0.4902, 0.8413, 0.9342], ["Hf", 0.7795, 0.0449, 0.822], ["O", 0.3565, 0.1706, 0.9641], ["O", 0.9668, 0.8315, 0.6891], ["O", 0.9915, 0.9866, 0.9656], ["O", 0.9506, 0.9083, 0.8603], ["O", 0.3291, 0.5642, 0.7054], ["O", 0.6785, 0.8586, 0.6395], ["Al", 0.9102, 0.6502, 0.7643], ["O", 0.1925, 0.0543, 0.7868], ["O", 0.823, 0.1917, 0.8577], ["O", 0.2231, 0.0287, 0.8714], ["O", 0.4548, 0.7399, 0.8965], ["O", 0.8451, 0.6719, 0.9644], ["Al", 0.4955, 0.8074, 0.8611], ["O", 0.833, 0.462, 0.6871], ["O", 0.5077, 0.2762, 0.6895], ["O", 0.4984, 0.9759, 0.859], ["O", 0.019, 0.1388, 0.9136], ["O", 0.8152, 0.1746, 0.6381], ["Al", 0.056, 0.0934, 0.7686], ["O", 0.4955, 0.9849, 0.6384], ["O", 0.4949, 0.4843, 0.9644], ["O", 0.6832, 0.8711, 0.8534], ["Hf", 0.5936, 0.5325, 0.7675], ["O", 0.1136, 0.3903, 0.8946], ["N", 0.4344, 0.0088, 0.914], ["Al", 0.6699, 0.0865, 0.765], ["O", 0.6532, 0.7208, 0.6929], ["O", 0.693, 0.0019, 0.9146], ["O", 0.5158, 0.6638, 0.7578], ["O", 0.258, 0.0477, 0.7252], ["O", 0.0123, 0.5182, 0.8535], ["O", 0.1722, 0.2258, 0.8438], ["Hf", 0.8323, 0.6442, 0.9231], ["Al", 0.9577, 0.3658, 0.8739], ["Al", 0.3507, 0.0115, 0.949], ["O", 0.9891, 0.2707, 0.7001], ["O", 0.3586, 0.7949, 0.7448], ["Al", 0.3342, 0.8127, 0.661], ["O", 0.6829, 0.9812, 0.7343], ["O", 0.5427, 0.2319, 0.8713], ["O", 0.8212, 0.0103, 0.6819], ["O", 0.7922, 0.2518, 0.7402], ["O", 0.4963, 0.8772, 0.6845], ["O", 0.8586, 0.168, 0.9625], ["Al", 0.8087, 0.1293, 0.7107], ["O", 0.4597, 0.451, 0.8025], ["Hf", 0.1074, 0.636, 0.8191], ["N", 0.1596, 0.3353, 0.6412], ["Hf", 0.2008, 0.2581, 0.8899], ["Hf", 0.3021, 0.9582, 0.7629], ["O", 0.9937, 0.0051, 0.6398], ["Hf", 0.0007, 0.3811, 0.7735], ["O", 0.7129, 0.6111, 0.8698], ["N", 0.2395, 0.2856, 0.6963], ["O", 0.3784, 0.2955, 0.9123], ["O", 0.6467, 0.4559, 0.9185], ["O", 0.3802, 0.4431, 0.8681], ["O", 0.6417, 0.3222, 0.9641], ["Hf", 0.3113, 0.4506, 0.8266], ["Al", 0.0678, 0.8409, 0.8729], ["O", 0.1728, 0.8137, 0.6397], ["Hf", 0.5475, 0.4187, 0.8803], ["Al", 0.8118, 0.3273, 0.6589], ["Hf", 0.0126, 0.3439, 0.9384], ["O", 0.4944, 0.3494, 0.7408], ["O", 0.9763, 0.9849, 0.7394], ["Al", 0.0626, 0.906, 0.722], ["O", 0.9668, 0.4855, 0.6395], ["N", 0.8367, 0.6903, 0.6422], ["Al", 0.8031, 0.8247, 0.6669], ["O", 0.7986, 0.8081, 0.9115], ["O", 0.4057, 0.6793, 0.8318], ["Hf", 0.855, 0.9872, 0.9378], ["N", 0.3363, 0.6605, 0.6413], ["O", 0.5099, 0.0985, 0.7606], ["N", 0.1683, 0.4868, 0.803], ["O", 0.0142, 0.7237, 0.9014], ["Hf", 0.9821, 0.6691, 0.667], ["O", 0.8266, 0.2048, 0.7923], ["O", 0.4914, 0.9919, 0.9667], ["Hf", 0.5365, 0.7731, 0.7166], ["Al", 0.1622, 0.3797, 0.7201], ["Hf", 0.6829, 0.3395, 0.7186], ["Al", 0.5028, 0.3449, 0.9462], ["Hf", 0.1078, 0.0219, 0.8281], ["O", 0.8454, 0.3246, 0.9062], ["Al", 0.1831, 0.6867, 0.7271], ["O", 0.3546, 0.6888, 0.9625], ["O", 0.102, 0.5007, 0.7369], ["O", 0.9552, 0.04, 0.804], ["Hf", 0.6674, 0.1415, 0.892], ["O", 0.7669, 0.5168, 0.7426], ["O", 0.7054, 0.1775, 0.6853], ["Al", 0.4983, 0.3062, 0.6526], ["O", 0.664, 0.8523, 0.9632], ["O", 0.1919, 0.8667, 0.9635], ["N", 0.6108, 0.9394, 0.7951], ["O", 0.1051, 0.2725, 0.7569], ["Al", 0.3943, 0.0446, 0.8772], ["O", 0.3408, 0.1675, 0.638], ["O", 0.996, 0.4863, 0.9626], ["Al", 0.6558, 0.0028, 0.6606], ["O", 0.4898, 0.4671, 0.6402], ["O", 0.7825, 0.6749, 0.7842], ["Hf", 0.4328, 0.7571, 0.7875]]}, "definitions": "The barrier for holes is the channel's valence edge less the insulator's, and that for electrons is the insulator's conduction edge less the channel's. By our own rule, the glass's valence edge passes over one filled level for every 20 anions, which in oxides usually puts it 0.2 to 0.7 eV under the highest, and with nitrogen can put it further. Its conduction edge passes over up to as many empty levels that are spread over fewer than ten atoms.", "run_times": ["r²SCAN and HSE06 on the channel's crystal (8 atoms): 8 s on 16 vCPUs (Intel Xeon).", "melt, quench and vibrations of the glass with PET-MAD, 6 runs (112 atoms): 1,191 to 1,265 s each on 4 vCPUs (Intel Xeon).", "r²SCAN relaxation of the glass in the DFT code, 6 runs (112 atoms): 150 to 450 s each on 16 vCPUs (AMD EPYC).", "levels of the glass in the DFT code, once with HSE06 and twice with dielectric-dependent PBE0, 6 runs (112 atoms): 351 to 1,227 s each on 16 vCPUs (AMD EPYC, Intel Xeon).", "melt and quench of the insulator on the channel with PET-MAD, 10 runs (286 atoms): 765 to 1,638 s each on 16 vCPUs (AMD EPYC, Intel Xeon).", "r²SCAN relaxation of the stack in the DFT code, 10 runs (382 atoms): 304 to 723 s each on 16 vCPUs (Intel Xeon)."]}